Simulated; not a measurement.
{"formula": "MnNi5Pt6", "space_group": "Cmmm", "property": "Bader charges", "method": {"name": "r²SCAN, with Bader's analysis of the density", "program": "our DFT code", "known_error": "In our tests on over 100 crystals, our DFT code's and VASP's mean charges of an element differed by 0.01 e in the median, and by about 0.3 e at most, in perchlorates, where our DFT code's match a calculation with all the electrons."}, "notes": ["Sites are numbered by element in the order of the structure's list, and are given only where an element's atoms differ by 0.05 e or more.", "A Bader charge is not an oxidation state: in a salt it's usually smaller, and in an alloy it also counts how the atoms share the space.", "Our own script averages the atoms' charges, and gives any maximum of the density on a bond between two like atoms of a non-metal or metalloid to those atoms.", "Electrons between the atoms, as in an electride, count as an atom's unless the density has a maximum there.", "The values leave out spin–orbit coupling.", "The remaining notes are on the crystal's structure and ground state.", "r²SCAN can give a metal moments that are too large, or that the real one lacks, and can choose the wrong order."], "structure": {"cell": {"a": 3.843, "b": 11.513, "c": 7.261}, "sites": [["Mn", "2a", 0, 0, 0], ["Ni", "2d", 0, 0, 0.5], ["Ni", "4i", 0, 0.3331, 0], ["Ni", "4j", 0, 0.3349, 0.5], ["Pt", "4l", 0, 0.5, 0.2566], ["Pt", "8n", 0, 0.1679, 0.2518]], "relaxed_in": "r²SCAN", "starting_structure": "a calculated one from the Alexandria database"}, "values": {"mean_charges_e": {"Mn": 1.03, "Ni": 0.41, "Pt": -0.51}, "charges_of_unlike_sites_e": {"Ni1": 0.45, "Ni2": 0.38, "Ni3": 0.42, "Pt1": -0.55, "Pt2": -0.49}, "mean_basin_volumes_Å3": {"Mn": 9.5, "Ni": 10.1, "Pt": 16.8}}, "ground_state": {"method": "r²SCAN", "program": "our DFT code", "energy_above_hull_meV_per_atom": 13, "magnetic_order": "ferromagnetic"}, "run_times": {"this_property": ["Our DFT code, r²SCAN single point with Bader charges (12 atoms, 540 k-points, spin-polarised): 72 s on 16 vCPUs (AMD EPYC)."]}}